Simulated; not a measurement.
{"formula": "Rb2MnSbF6", "space_group": "I4/mmm", "property": "electric field gradients and quadrupole couplings", "method": {"name": "r²SCAN+U (U = 1.7 eV on Mn)", "program": "dft", "known_error": "In our tests on 74 crystals, none a known magnet or with a U, 83 quadrupole couplings lay typically 10% from the measured ones, but small ones can be far off, and in four salts with nearly degenerate d orbitals Fe's Mössbauer splittings were mostly 1.6 to 3 times too large."}, "notes": ["The gradients are for atoms at rest. Vzz is the tensor's principal value of largest size. A coupling is the size of eQVzz/h, for the isotope's tabulated quadrupole moment Q (Stone, IAEA, INDC(NDS)-0833, 2021). A site's number counts its element's sites in the structure's order.", "Spin–orbit coupling is left out, which can move the gradients at and beside Sb. In our tests it moved some heavy elements' by next to nothing, and Bi's in Bi₂Se₃ by over half.", "The gradients are those of the magnetic state, whose order, uneven filling of the orbitals or slight distortion can give a site a gradient or an asymmetry that the structure's symmetry forbids. Where it makes a site's atoms differ, the largest is given. An NQR line leaves out the hyperfine field of that order, which would split it.", "The remaining notes are on the crystal's structure and ground state.", "In our tests on five chlorides and bromides, the gap in r²SCAN with a U was up to 1.5 eV too narrow. We have tested no fluoride, whose gap may be several eV too narrow.", "r²SCAN+U can choose the wrong magnetic order, or give one to a crystal that really has none."], "caution": "The crystal's structure or ground state is in some doubt; see the notes after the results.", "structure": {"cell": {"a": 6.096, "c": 10.226}, "sites": [["Rb", "4d", 0, 0.5, 0.25], ["Mn", "2a", 0, 0, 0], ["Sb", "2b", 0, 0, 0.5], ["F", "4e", 0, 0, 0.1984], ["F", "8h", 0.2466, 0.2466, 0]], "relaxed_in": "r²SCAN+U (U = 1.7 eV on Mn)", "starting_structure": "a calculated one from the Alexandria database"}, "values": {"sites": {"Rb": {"Vzz_1e21_V_per_m2": 1.92, "asymmetry": 0.0, "isotope": "87Rb", "quadrupole_coupling_size_MHz": 6.2, "highest_NQR_line_MHz": 3.1}, "Mn": {"Vzz_1e21_V_per_m2": -5.38, "asymmetry": 0.0, "isotope": "55Mn", "quadrupole_coupling_size_MHz": 43.0, "highest_NQR_line_MHz": 12.9}, "Sb": {"Vzz_1e21_V_per_m2": -75.8, "asymmetry": 0.0, "Vzz_axis": "along c", "isotope": "121Sb", "quadrupole_coupling_size_MHz": 995, "highest_NQR_line_MHz": 299}, "F1": {"Vzz_1e21_V_per_m2": 3.46, "asymmetry": 0.0}, "F2": {"Vzz_1e21_V_per_m2": 7.88, "asymmetry": 0.11}}}, "ground_state": {"method": "r²SCAN+U", "program": "dft", "energy_above_hull_meV_per_atom": 227, "magnetic_order": "antiferromagnetic", "kind_of_order_is_decided_in_this_method": false}, "notes_on_the_results": {"notes": ["By Löwdin's projections, Sb's p orbital along the axis of Vzz holds 1.12 electrons, and the two across it 0.41 each on average. These counts move charge from anions to cations, so they compare only between sites with like neighbours, and to about 0.03 electron. In our tests such counts followed large changes of a gradient, but not always those of about 10%.", "The remaining notes are on the crystal's structure and ground state.", "The crystal's relaxation moved far from the starting structure.", "The magnetic order is undecided, since the orders that were compared may have ended in different structures or states.", "Against the structure on which the magnetic orders were first compared, the lowest one's relaxation strains the crystal by up to 10.9% and shifts atoms by up to 0.24 Å."]}, "run_times": {"this_property": ["r²SCAN+U single point with electric field gradients (20 atoms, 100 k-points, spin-polarised): 26 s on 16 vCPUs (Intel Xeon).", "r²SCAN+U single point (20 atoms, 100 k-points, spin-polarised): 37 s on 16 vCPUs (Intel Xeon).", "Together these used 17 vCPU-minutes."]}}